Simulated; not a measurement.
{"formula": "Fr2NaEuI6", "space_group": "Fm-3m", "property": "band gap", "method": {"name": "HSE06, without phonons or spin–orbit coupling", "program": "our DFT code", "known_error": "In our tests on three rock-salt chalcogenides of divalent europium, HSE06's gap was 1 to 1.5 eV narrower than the measured one, and we have no test on its other compounds."}, "notes": ["The least direct gap is taken within one spin.", "With divalent europium this gap depends on the code: VASP's is usually about 0.3 eV narrower than our DFT code's.", "Spin–orbit coupling, which is left out, may narrow or close this gap.", "In our tests on 207 iodides, it took 0.2 eV off the gap in the median, and up to 0.5.", "HSE06 with spin–orbit coupling isn't set up here for magnets.", "The remaining notes are on the crystal's structure and ground state.", "Nearly all the compounds of Fr from which the hull is built are copies of like elements' compounds, so a missing competing phase is likelier than usual.", "r²SCAN can make the volume of a compound of divalent Eu 5% too small."], "caution": "The crystal's structure or ground state is in some doubt; see the notes after the results.", "structure": {"cell": {"a": 12.242}, "sites": [["Fr", "8c", 0.25, 0.25, 0.25], ["Na", "4a", 0, 0, 0], ["Eu", "4b", 0.5, 0.5, 0.5], ["I", "24e", 0.2491, 0, 0]], "relaxed_in": "r²SCAN+rVV10", "starting_structure": "a guess, made by putting other elements into another crystal's structure, with its cell estimated from like compounds, by learned potentials and a fit to DFT's volumes"}, "values": {"band_gap_eV": 0.44, "gap_type": "indirect", "valence_top_at": "Γ", "conduction_bottom_at": "L", "least_direct_gap_eV": 0.61, "least_direct_gap_at": "X", "band_gap_with_spin_orbit_eV": null}, "ground_state": {"method": "r²SCAN+rVV10", "program": "our DFT code", "energy_above_hull_meV_per_atom": 17, "band_gap_eV": 0.0, "band_gap_with_spin_orbit_eV": 0.0, "magnetic_order": "ferromagnetic", "kind_of_order_is_decided_in_this_method": false}, "notes_on_the_results": {"notes": ["Both edges belong to the majority spin.", "The remaining notes are on the crystal's structure and ground state.", "The magnetic order is undecided, since the lowest states are too close to rank with confidence.", "A distortion to a lower symmetry strains the crystal by up to 1.5%, which is averaged out in the structure that is given.", "r²SCAN puts europium's filled 4f states too high, which often closes a gap, and then makes its magnetic order unreliable. In that functional the crystal's electrons nearly fill whole bands, so the real one may well be a semiconductor.", "r²SCAN+rVV10 can choose the wrong magnetic order in a metal."]}, "run_times": {"this_property": ["Our DFT code, HSE06 single point with band energies, 3 runs (10 atoms, 16 k-points, spin-polarised): from 40 s to 43 s (both of those: bands at 2 k-points) on 32 vCPUs (Intel Xeon), summing to 2.1 min.", "Our DFT code, PBEsol+U single point, 3 runs (10 atoms, 9 k-points, spin-polarised): 29 to 66 s each on 4 vCPUs (Intel Xeon), summing to 2.1 min.", "Our DFT code, PBEsol+U search for the lowest filling of the orbitals (10 atoms, 9 k-points, spin-polarised, light settings): 57 s on 4 vCPUs (Intel Xeon).", "Together these used 79 vCPU-minutes."]}}